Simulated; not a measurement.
{"subject": "Segregation of S in place of Si to the coincidence interface of Si-terminated CoSi2(111) with Si-terminated 3C-SiC(111)", "series": ["Guests in place of Si at the coincidence interface of Si-terminated CoSi2(111) with Si-terminated 3C-SiC(111), in which the guest changes", "S in place of Si at the interfaces of CoSi2 (fluorite), in which the other material or the faces that meet changes"], "method": "Plane-wave PAW r²SCAN, at a cutoff of 510 eV, with no spin–orbit coupling, zero-point energy or entropy. The periodic cell has 212 sites and one guest for every 1.10 nm² of the interface, 11.3 Å from its images. Its size is fixed, and its second interface, whose atoms are held, is 12.5 Å away across the CoSi2. The learned potential PET-MAD proposed forms at the interface from 60 starts. r²SCAN relaxed 7 of those forms, mostly the likeliest to be lowest. The perfect crystal, in a cell of 96 sites, was searched likewise. Throughout, the perfect crystal included, the guest replaces one Si atom. It may prefer another sort of site, which isn't compared here. A guest beside a vacancy wasn't tried, and a large one may lie lower there. Nor was it tried on the sites of the SiC or inside that, where it may lie lower. Relaxations ran to 0.015 eV/Å, looser than the program's default, on 4 k-points with a Gaussian smearing of 0.25 eV. Each energy is a single point on 25 k-points, at a smearing of 0.15 eV, with a search for lower electronic states, extrapolated to no smearing. In those the program solves a few k-points and interpolates to the rest, which isn't its default, and the search's trials take a coarser mesh. The other cells' meshes are about as dense. The other methods are such single points on r²SCAN's lowest structures, scaled to their own volume of CoSi2: PBEsol (390 eV, lengths × 0.9993) and RPBE (390 eV, lengths × 1.0144). Neighbours are an element's atoms up to 1.25 times as far as its nearest. A segregation energy is a form's energy less that of the guest's lowest form in the perfect crystal, so a negative one means that the interface binds it. Whether the guest would dissolve or precipitate isn't tested.", "known_errors": "In our tests on 6 cases at interfaces, twice the area moved the lowest segregation energy by 0.04 eV on average (8% of the mean size, and at most 0.11 eV), and the change in the work of separation by 0.07 eV on average (8% of the mean size, and at most 0.18 eV). Harder searches on other potentials found a form over 0.05 eV lower, in the bulk or at the interface, in none of 20 random cases, and on the faces in 4 of 20. None of those tests had a compound wire or SiO2. ", "lab_check": "Too few measurements could be compared to pass or fail our segregation energies at interfaces. Against the only one, a loosely measured enthalpy at Al's interface with Al₂O₃, r²SCAN bound the guest too weakly, by 57% of the measured size.", "clean_interface": {"method": "r²SCAN", "surface_cells_of_wire_and_partner": [9, 13], "angle_between_their_shortest_lattice_vectors_deg": 13.9, "wire_strain_percent": 0, "partner_principal_strains_percent": [1.5, 1.5], "wire_thickness_A": 12.5, "partner_thickness_A": 10.2, "wire_atoms_in_a_full_layer": 27, "wire_atoms_added_at_the_interface": 0, "wires_outer_layers": [{"atoms": 27, "spacing_from_the_partners_first_layer_A": 2.81}], "pairs_across_the_interface": {"Co-C": {"shortest_A": 3.48}, "Co-Si": {"shortest_A": 2.53, "within_2.84_A": {"pairs_per_nm2": 5.4, "mean_A": 2.58}}, "Si-C": {"shortest_A": 2.94}, "Si-Si": {"shortest_A": 2.36, "within_2.66_A": {"pairs_per_nm2": 8.2, "mean_A": 2.46}}}, "a_layer_of_the_wire": "It has 3 planes, over which its values are means. The outermost plane is 2.18 Å from the partner's first layer.", "work_of_separation_J_m2": 2.98, "work_of_parting_one_layer_within_the_wire_J_m2": 3.09, "found_by": "learned potentials' searches over translations and the number of the wire's formula units, with the lowest forms relaxed in r²SCAN. The orientation and termination were chosen, and the interface was kept sharp."}, "in_the_perfect_crystal": [{"form": "in place of Si", "r²SCAN": {"site_without_the_guest": {"neighbours": "4 Co at a mean 2.30 Å and 6 Si at a mean 2.66 Å", "Voronoi_volume_A3": 13.5}, "guest_to_neighbours_A": {"Co": [2.2, 2.2, 2.2, 2.2], "Si": [2.74, 2.74, 2.75, 2.75, 2.75, 2.76]}, "guest_Voronoi_volume_A3": 13.4, "largest_move_of_the_host_A": 0.11, "guest_Bader_charge_e": -0.65}}], "at_the_interface": [{"form": "in place of Si, 1.1 Å from the plane (the roomiest site)", "such_places_per_nm2": 2.72, "r²SCAN": {"site_without_the_guest": {"neighbours": "3 Co at a mean 2.28 Å and 4 Si at a mean 2.50 Å", "Voronoi_volume_A3": 14.6}, "guest_to_neighbours_A": {"Co": [2.19, 2.22, 2.26], "Si": [2.25, 2.65, 2.72]}, "guest_Voronoi_volume_A3": 14.6, "largest_move_of_the_host_A": 0.17, "guest_Bader_charge_e": -1.0, "segregation_energy_eV": -1.26}}, {"form": "in place of Si, 1.0 Å from the plane", "such_places_per_nm2": 2.72, "r²SCAN": {"site_without_the_guest": {"neighbours": "3 Co at a mean 2.25 Å, 4 Si at a mean 2.55 Å and 2 C at a mean 3.29 Å", "Voronoi_volume_A3": 13.8}, "guest_to_neighbours_A": {"Co": [2.17, 2.22, 2.22], "Si": [2.28, 2.46, 2.84], "C": [2.9, 3.41, 3.57]}, "guest_Voronoi_volume_A3": 13.8, "largest_move_of_the_host_A": 0.27, "guest_Bader_charge_e": -1.04, "segregation_energy_eV": -1.17}}, {"form": "in place of Si, 1.1 Å from the plane", "such_places_per_nm2": 2.72, "r²SCAN": {"site_without_the_guest": {"neighbours": "3 Co at a mean 2.19 Å and 6 Si at a mean 2.68 Å", "Voronoi_volume_A3": 13.2}, "guest_off_that_site_A": 0.54, "guest_to_neighbours_A": {"Co": [2.17, 2.17, 2.25], "Si": [2.32, 2.45, 2.88, 2.89], "C": [2.91, 3.28]}, "guest_Voronoi_volume_A3": 13.7, "largest_move_of_the_host_A": 0.41, "guest_Bader_charge_e": -0.99, "segregation_energy_eV": -0.69}}, {"form": "in place of Si, 2.5 Å from the plane", "such_places_per_nm2": 0.91, "r²SCAN": {"site_without_the_guest": {"neighbours": "4 Co at a mean 2.29 Å and 6 Si at a mean 2.60 Å", "Voronoi_volume_A3": 12.8}, "guest_to_neighbours_A": {"Co": [2.16, 2.16, 2.16, 2.2], "Si": [2.6, 2.61, 2.61, 2.78, 2.78, 2.78]}, "guest_Voronoi_volume_A3": 12.8, "largest_move_of_the_host_A": 0.14, "guest_Bader_charge_e": -0.67, "segregation_energy_eV": 0.06}}, {"form": "in place of Si, 2.5 Å from the plane", "such_places_per_nm2": 2.72, "r²SCAN": {"site_without_the_guest": {"neighbours": "4 Co at a mean 2.33 Å and 6 Si at a mean 2.60 Å", "Voronoi_volume_A3": 13.0}, "guest_to_neighbours_A": {"Co": [2.19, 2.2, 2.26, 2.33], "Si": [2.44, 2.62, 2.63, 2.8, 2.81, 2.91]}, "guest_Voronoi_volume_A3": 13.1, "largest_move_of_the_host_A": 0.13, "guest_Bader_charge_e": -0.76, "segregation_energy_eV": 0.3}}, {"form": "in place of Si, 2.5 Å from the plane", "such_places_per_nm2": 2.72, "r²SCAN": {"site_without_the_guest": {"neighbours": "4 Co at a mean 2.32 Å and 6 Si at a mean 2.61 Å", "Voronoi_volume_A3": 13.0}, "guest_to_neighbours_A": {"Co": [2.18, 2.21, 2.24, 2.3], "Si": [2.52, 2.58, 2.63, 2.78, 2.83, 2.9]}, "guest_Voronoi_volume_A3": 13.1, "largest_move_of_the_host_A": 0.14, "guest_Bader_charge_e": -0.73, "segregation_energy_eV": 0.33}}, {"form": "in place of Si, 2.5 Å from the plane (the tightest site)", "such_places_per_nm2": 0.91, "r²SCAN": {"site_without_the_guest": {"neighbours": "4 Co at a mean 2.31 Å and 6 Si at a mean 2.59 Å", "Voronoi_volume_A3": 12.8}, "guest_to_neighbours_A": {"Co": [2.18, 2.25, 2.25, 2.25], "Si": [2.64, 2.64, 2.64, 2.73, 2.73, 2.74]}, "guest_Voronoi_volume_A3": 13.1, "largest_move_of_the_host_A": 0.11, "guest_Bader_charge_e": -0.69, "segregation_energy_eV": 0.34}}], "lowest_form": {"segregation_energy_eV": {"r²SCAN": -1.26, "PBEsol": -1.16, "RPBE": -1.14}, "agreement": "The methods agree on the sign. In r²SCAN, PBEsol and RPBE the interface binds the guest. They span 0.12 eV, or 10% of the largest."}, "cohesion": {"method": "The cell is parted between its two materials by 13 Å of vacuum, with a dipole correction, and relaxed. The change in the work of separation is the guest's energy on the faces less that in its lowest form at the interface (Rice and Wang's measure), so a positive one strengthens it and a negative one embrittles it. This is ideal brittle parting, with no plasticity, and it matters only as far as the guest gathers there. r²SCAN relaxed 2 of the potential's forms on the faces. The two materials stay joined at the cell's second interface.", "lab_check": "This sort missed its lab check, of the sign of a guest's effect on adhesion. With the guest in the lowest form that counted on either face, r²SCAN (in some cases r²SCAN+rVV10) had the right sign in 12 of 13 cases where it lowers a measured adhesion, and in 6 of 11 where it raises one (3 of 11 before we found values on oxides' faces unsound, and stopped counting them). With the guest kept on the wire's face those were 9 of 13 and 9 of 11. Most of the measurements are loose, and a bare face can be far more reactive than a real one.", "doubts": ["Some of these results are doubtful; see the notes after them."], "with_the_guest_on_the_face_of_the_wire": {"form": "in place of Si, in the outermost plane of the face of CoSi2", "r²SCAN": {"site_without_the_guest": {"neighbours": "3 Co at a mean 2.27 Å and 3 Si at a mean 2.62 Å"}, "guest_to_neighbours_A": {"Co": [2.2, 2.2, 2.2], "Si": [2.77, 2.77, 2.8]}, "largest_move_of_the_host_A": 0.12, "guest_Bader_charge_e": -0.58, "change_in_work_function_eV": -0.05, "segregation_energy_eV": -2.07}, "change_in_work_of_separation_eV_per_guest": {"r²SCAN": -0.82, "PBEsol": -0.73, "RPBE": -0.84}, "at_this_coverage": {"r²SCAN": {"J_m2": -0.12, "percent_of_the_clean_work": -4.0}}, "agreement": "The methods agree on the sign. In r²SCAN, PBEsol and RPBE it lowers the work of separation of the interface. They span 0.11 eV, or 13% of the largest."}, "with_the_guest_on_the_face_of_the_other_material": {"form": "1.6 Å beyond the outermost plane of the face of SiC, with one Si site left empty on the other face", "r²SCAN": {"site_without_the_guest": {"neighbours": "3 Co at a mean 2.27 Å and 3 Si at a mean 2.62 Å"}, "guest_to_neighbours_A": {"Si": [2.4, 2.4, 2.42], "C": [2.97, 2.97, 2.97]}, "largest_move_of_the_host_A": 0.15, "guest_Bader_charge_e": -1.15, "change_in_work_function_eV": -0.93, "segregation_energy_eV": -1.74}, "change_in_work_of_separation_eV_per_guest": {"r²SCAN": -0.49, "PBEsol": -0.66, "RPBE": -1.02}, "at_this_coverage": {"r²SCAN": {"J_m2": -0.07, "percent_of_the_clean_work": -2.4}}, "agreement": "The methods agree on the sign. In r²SCAN, PBEsol and RPBE it lowers the work of this parting, which isn't the easiest. They span 0.53 eV, or 52% of the largest."}, "notes_on_the_results": {"doubts": ["In r²SCAN, PBEsol and RPBE, on the faces, the cell without the guest is magnetic, and the guest can change its moments."]}}, "structure": {"about": "The lowest form at the interface, relaxed in r²SCAN, in Å, from the guest outwards. The interface is normal to z.", "cell": [[11.276, 0.0, 0.0], [-5.638, 9.765, 0.0], [0.0, 0.0, 22.622]], "atoms": "S 0.00 0.00 0.00; Co 1.78 0.99 -0.81; Co -1.82 0.95 -0.84; Si 0.31 0.31 2.21; Co -0.16 -2.19 -0.50; Si 1.80 -1.16 -1.55; Si -0.05 2.22 -1.57; Si -2.08 -1.27 -1.51; C 0.82 -1.44 2.66; C -1.42 0.85 2.73; Si -0.50 -2.66 1.97; Si -2.75 -0.38 2.14; C 1.61 1.56 2.73; Si 1.74 3.20 -0.15; Si -3.65 -0.16 -0.04; Si -1.93 3.14 -0.16; Si 1.74 -3.26 -0.12; Si -0.09 -2.22 -2.96; Si 1.81 1.03 -3.06; Si 3.72 0.12 -0.03; Si -1.95 1.00 -3.07; Si -1.84 2.61 2.13; Si 2.60 -1.99 2.01; Si -1.98 -3.38 -0.10; Si 3.33 1.03 2.14; C -2.24 -2.12 2.69; Co 3.56 -2.07 -0.42; Si 1.21 3.34 2.13; Co -0.07 2.10 -3.79; Co 1.80 -1.15 -3.79; Co -1.98 -1.18 -3.74; Co -0.11 4.34 -0.84; Si 3.73 2.09 -1.46; Si -3.74 2.10 -1.48; Si -0.09 -0.07 -4.57; Si -0.08 -4.38 -1.48; Co -3.93 -2.40 -0.46; C -0.52 3.84 2.75; C 3.80 -0.70 2.79; Si 0.78 -1.44 4.59; Si -1.42 0.84 4.64; C -0.11 -4.43 2.60; Si 1.62 1.57 4.64; Si 3.67 -2.21 -2.94; Si -3.57 -3.31 2.01; C -4.49 0.08 2.79; Si -0.10 4.29 -3.08; Si -3.88 -2.27 -2.94; C -0.96 -0.92 5.22; C -3.62 3.03 2.66; C 2.95 -3.73 2.68; Si -2.26 -2.16 4.59; C 2.05 -0.19 5.24; C -0.11 2.08 5.24; Co -5.53 1.04 -0.45; Si -4.98 1.77 2.00; Co 3.71 2.11 -3.72; Co -0.08 -4.39 -3.73; Co -3.84 2.09 -3.76; Co -3.84 4.36 -0.55; Si 3.64 -4.32 -1.47; Si 5.56 -1.15 -1.37; Si 1.81 3.18 -4.56; Si 3.71 -0.05 -4.56; Si -1.96 3.20 -4.55; Si 1.80 -3.31 -4.55; C 2.47 4.65 2.67; Si -3.86 -0.10 -4.56; Si -1.98 -3.33 -4.56; Si -0.53 3.84 4.63; Si 3.79 -0.69 4.67; Si 5.52 -1.18 2.29; C 1.20 -3.19 5.19; C -3.16 1.35 5.24; Si 5.36 -3.35 -0.03; Si -0.11 -4.43 4.52; Si -1.94 -1.13 -6.01; Si -0.08 2.10 -6.06; Si 1.86 -1.10 -6.07; Si -4.46 0.09 4.66; Si -3.84 4.27 -2.96; Si -5.69 1.02 -2.91; Si -5.64 3.20 -0.14; Si -4.00 4.77 1.94; Si 2.93 -3.70 4.58; Si -3.60 3.08 4.58; C 2.92 2.84 5.22; Si 4.72 -4.18 2.14; C -1.83 -3.91 5.19; Co 5.55 -1.15 -3.67; C -3.99 -1.66 5.23; Co 3.65 -4.38 -3.73; Co -0.06 -0.03 -6.89; Si 2.50 4.62 4.58; C -2.28 4.33 5.22; C 4.23 -2.45 5.23; C 5.99 -2.90 2.79; Si -0.98 -0.91 7.13; C 5.07 0.60 5.23; Si 3.64 2.11 -6.00; Si 2.05 -0.20 7.14; Si -0.11 2.09 7.13; Si -3.83 2.00 -6.06; Si -0.09 -4.41 -6.00; C -6.68 2.34 2.68; Si -0.03 -2.22 -7.33; C 0.31 0.33 7.74; Co 1.74 3.19 -6.89; Co -1.94 3.13 -6.88; Co 1.84 -3.34 -6.87; Co 3.74 0.03 -6.91; Co -1.98 -3.28 -6.87; Si 1.20 -3.19 7.10; Co -3.80 -0.19 -6.91; Si 5.52 -3.30 -4.57; Si -3.16 1.36 7.13; Si -5.71 3.18 -4.52; Si 1.82 1.01 -7.71; Si -1.99 0.98 -7.71; Si 5.98 -2.92 4.67; C -0.53 -2.67 7.73; Si 2.93 2.83 7.13; C -2.72 -0.37 7.76; C -5.33 3.59 5.19; Si 5.55 -1.16 -6.03; Si -1.83 -3.91 7.10; Si -3.99 -1.65 7.11; Si 3.68 -4.46 -6.01; C 2.51 -1.96 7.72; C -1.84 2.60 7.74; Si -6.64 2.35 4.58; Si -7.11 4.12 1.94; C 3.33 1.05 7.76; C 1.21 3.33 7.74; Si 4.24 -2.45 7.11; Co -7.52 4.23 -0.54; Si -2.27 4.35 7.13; Si 5.07 0.59 7.11; Si 3.61 -2.09 -7.70; Si -0.11 4.29 -7.71; Si 7.47 -4.46 -1.50; Si -3.96 -2.36 -7.70; C -3.54 -3.39 7.72; Si -0.12 0.02 -9.16; Si -7.59 4.27 -2.96; Si -3.85 4.20 -7.33; C -4.92 1.85 7.72; Co 5.42 -3.32 -6.91; Co 7.44 -4.41 -3.78; Co -5.76 3.15 -6.85; C 5.53 -1.17 7.65; C 6.42 -4.67 5.24; Si -5.58 0.98 -7.70; Si -5.33 3.60 7.10; Si 0.32 0.32 9.62; Co -0.35 -2.28 -9.48; Si 1.73 -3.07 -9.14; Si 1.70 3.11 -9.16; Si -1.89 3.14 -9.16; Si -3.74 -0.39 -9.18; Si 3.86 0.18 -9.18; C -4.02 4.83 7.73; C 4.71 -4.18 7.76; Si -0.50 -2.65 9.64; Si -2.19 -3.51 -9.14; Si -2.75 -0.31 9.68; Si -1.84 2.61 9.62; Si 2.57 -1.99 9.63; Si 1.22 3.34 9.62; Si 3.30 1.00 9.68; C 0.84 -1.42 10.17; Co 1.88 1.02 -10.14; Co -2.02 0.91 -10.14; C -1.39 0.91 10.31; Si 7.34 -4.38 -6.07; C 1.56 1.56 10.31; C -2.22 -2.05 10.20; Si 6.43 -4.67 7.13; Si -3.55 -3.32 9.63; Si 1.25 -1.24 -10.65; Co 3.41 -1.75 -10.10; Si -2.13 -1.57 -10.59; C 3.85 -0.78 10.24; Si -0.10 2.09 -10.77; Si -4.98 1.81 9.63; C -0.48 3.80 10.31; Co -0.17 4.34 -10.14; Si 5.20 -3.29 -9.18; Si 5.53 -1.17 9.50; Si -5.49 3.08 -9.14; Co -3.77 4.49 -9.48; C -0.10 -4.42 10.28; C -3.62 3.03 10.17; C -4.56 0.10 10.24; C -7.05 4.10 7.73; C 3.01 -3.78 10.20; Si -0.10 -4.42 -10.42; Co -5.19 0.97 -10.10; Si -7.64 4.30 -7.32; C 2.47 4.66 10.17; Si -4.01 4.80 9.64; Si -3.67 2.58 -10.65; Si 4.08 2.16 -10.59; Si 4.77 -4.19 9.68; Si 3.38 -4.09 -10.59; Si 5.53 -1.17 -10.66; C 6.04 -2.82 10.24; C -6.74 2.33 10.20; Co 7.10 -2.71 -10.10; Si -7.08 4.11 9.64; Co -7.47 4.06 -9.48; Si 7.74 -4.84 -10.65"}, "run_times": ["relaxations with the learned potential PET-MAD, which propose the guest's sites, 3 runs (96 to 212 atoms): 60 to 550 s each on 16 vCPUs (AMD EPYC, Intel Xeon).", "r²SCAN relaxation, 11 runs (96 to 212 atoms): 67 to 594 s each on 8 vCPUs (AMD EPYC, Intel Xeon).", "r²SCAN single point, with a search for lower electronic states, in the DFT code, 2 runs (96 atoms): 477 to 478 s each on 8 vCPUs (AMD EPYC).", "PBEsol stresses of the perfect crystal, for its lattice, in the DFT code (3 atoms): 6 s on 16 vCPUs (AMD EPYC).", "PBEsol single point, with a search for lower electronic states, in the DFT code, 2 runs (96 atoms): 164 to 176 s each on 8 vCPUs (AMD EPYC).", "RPBE stresses of the perfect crystal, for its lattice, in the DFT code (3 atoms): 6 s on 16 vCPUs (AMD EPYC).", "RPBE single point, with a search for lower electronic states, in the DFT code, 2 runs (96 atoms): 163 to 199 s each on 8 vCPUs (AMD EPYC).", "r²SCAN single point, with a search for lower electronic states, in the DFT code, 8 runs (212 atoms): 862 to 1,271 s each on 16 vCPUs (AMD EPYC).", "PBEsol single point, with a search for lower electronic states, in the DFT code, 2 runs (212 atoms): 337 to 396 s each on 16 vCPUs (AMD EPYC).", "RPBE single point, with a search for lower electronic states, in the DFT code, 2 runs (212 atoms): 398 to 403 s each on 16 vCPUs (AMD EPYC).", "r²SCAN relaxation, 4 runs (212 atoms): 531 to 809 s each on 16 vCPUs (AMD EPYC, Intel Xeon).", "r²SCAN single point, with a search for lower electronic states, in the DFT code, 6 runs (212 atoms): 37 to 103 s each on one H200.", "r²SCAN relaxation, 3 runs (212 atoms): 18 to 20 s each on one H200.", "PBEsol single point, with a search for lower electronic states, in the DFT code, 3 runs (212 atoms): 22 to 63 s each on one H200.", "RPBE single point, with a search for lower electronic states, in the DFT code, 3 runs (212 atoms): 21 to 68 s each on one H200."]}